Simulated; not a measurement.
{"formula": "CaY4Bi5", "space_group": "Immm", "property": "surface energy and work function", "of": {"face": "(0 0 1)", "termination": "half a plane of CaBi, with Y at 2.21 Å beneath it as cut"}, "method": {"name": "r²SCAN+rVV10 on a slab", "program": "dft", "known_error": "In our r²SCAN tests, work functions were 0.2 eV too low on average and up to 0.7 (37 faces of 16 crystals), and five elements' mean surface energies within 21% of measurement; compounds' are untested."}, "notes": ["The surface stress is rough: in our test on one face of a metal, it went from 0.8 to 1.9 N/m with the mesh and the thickness.", "The cut leaves half of one plane on each side, and a face that ends in a whole plane can have very different values.", "The cut breaks 7.1 Ca–Bi (3.22 Å) and 7.1 Y–Bi (3.14 Å) bonds per nm², for the two new faces together.", "The slab is bare and stoichiometric. A learned potential (PET-OMat) chose its cut and starting positions, from which r²SCAN+rVV10 relaxed it. A reconstruction may have been missed, and no other thickness was tried.", "The values leave out spin–orbit coupling."], "structure": {"cell": {"a": 4.466, "b": 6.312, "c": 22.418}, "sites": [["Ca", "2a", 0, 0, 0], ["Y", "4i", 0, 0, 0.2004], ["Y", "4i", 0, 0, 0.4014], ["Bi", "2d", 0.5, 0, 0.5], ["Bi", "4j", 0.5, 0, 0.1033], ["Bi", "4j", 0.5, 0, 0.3005]], "relaxed_in": "r²SCAN+rVV10", "starting_structure": "a calculated one from the Alexandria database", "slab": {"atoms": 20, "thickness_A": 11.2, "surface_cell": {"a": 6.31, "b": 8.93, "gamma": 90.0}}}, "values": {"surface_energy_J_per_m2": 0.91, "work_function_eV": 4.3, "tensile_surface_stress_averaged_over_directions_N_per_m": 0.7, "outer_atoms_move_out_from_slab_middle_A": {"Ca": -0.14, "Bi": 0.02}}, "ground_state": {"method": "r²SCAN+rVV10", "program": "dft", "energy_above_hull_meV_per_atom": 25, "magnetic_order": "none"}, "notes_on_the_results": {"notes": ["Another cut of this face gives 0.97 J/m², as the mean of its two sides."]}, "run_times": {"this_property": ["The learned potential PET-OMat, first guess at the structure, which DFT may not use (10 atoms): 6 s on 4 vCPUs (AMD EPYC).", "The learned potential PET-OMat, screening and relaxations of candidate slabs, 3 runs (at most 112 atoms): from 25 s (1 face) to 2.6 min (14 faces) on 16 vCPUs (Intel Xeon), summing to 4.0 min.", "r²SCAN+rVV10 relaxation in a fixed cell, 5 runs (cell with vacuum): from 11 s (10 atoms, 54 k-points, 4 steps) to 2.2 min (60 atoms, 20 k-points, 5 steps) on 16 vCPUs (AMD EPYC), summing to 4.6 min.", "r²SCAN+rVV10 single point, 10 runs: from 11 s (10 atoms, 117 k-points, cell with vacuum) to 3.6 min (60 atoms, 35 k-points, cell with vacuum) on 16 vCPUs, summing to 12 min.", "Together these used 5.4 vCPU-hours.", "These runs were for 5 cuts of its faces together."]}}